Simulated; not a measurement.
{"formula": "HfFeCo", "space_group": "Imma", "property": "optical response and colour of a metal", "method": {"name": "r²SCAN", "program": "dft", "known_error": "In our tests on 21 metals, its reflectance near 633 nm missed the measured one by 4 percentage points in the median, but by 19 to 28 in copper, TiN and AuAl₂, and in an earlier test by 38 in VN."}, "notes": ["The spectrum is that of independent particles, without local fields or spin–orbit coupling. The free electrons' damping isn't calculated, but taken as 0.1 eV. The transitions between bands are smeared by 0.1 eV, and their lifetimes, which would smooth peaks and dips, are left out.", "A reflectance is a flat surface's at normal incidence, and the colour is that of its mirror reflection in daylight. They and ε are means over polarisations. The film is free-standing and has that mean ε, and the sunlight is AM1.5G. The sphere is far smaller than the wavelength, and a value for a range is a mean over photon energy. The dip is the lowest clear local minimum from 390 to 750 nm, and its place is only rough.", "These are the figures of the magnetic order that is given, and can change much with that order. The plasma energy and colour can be far off if the moments are false.", "The lowest plasmon is taken as the first energy at which ε₁ rises through zero with an ε₂ under 2, or under 5 if that zero is sharp. The strongest peak of energy loss can lie far higher. Over 8 eV ε₁ often grazes zero, so the plasmon can be many eV wide, and another zero could have counted. Its energy hasn't been tested against measurement.", "The remaining notes are on the crystal's structure and ground state.", "r²SCAN puts the magnetic metals Cr, Fe and Co too low in energy beside many of their compounds, so one that has been made can seem unstable, most of all where that element is among its competing phases.", "r²SCAN can give a metal moments that are too large, or that the real one lacks, and can choose the wrong order."], "structure": {"cell": {"a": 4.874, "b": 5.059, "c": 6.848}, "sites": [["Hf", "4e", 0, 0.25, 0.6231], ["Fe", "4c", 0.25, 0.25, 0.25], ["Co", "4a", 0, 0, 0]], "relaxed_in": "r²SCAN", "starting_structure": "a calculated one from the Alexandria database"}, "values": {"unscreened_plasma_energy_of_free_electrons_eV": 3.7, "least_unscreened_plasma_energy_over_polarisations_eV": 3.5, "polarisation_of_plasmon_and_onset": "none, as they are those of the mean ε", "lowest_plasmon_eV": 18.08, "interband_onset_eV": null, "reflectance_percent": {"450 nm": 57, "550 nm": 58, "633 nm": 60, "650 nm": 60}, "permittivity_at_633_nm": {"ε1": -0.42, "ε2": 30}, "dip_in_reflectance": {"wavelength_nm": 400, "reflectance_percent": 53}, "interband_ε2": {"0.5 eV": 49, "0.75 eV": 43, "1 eV": 33, "1.25 eV": 33, "1.5 eV": 37, "2 eV": 29, "3 eV": 17, "5 eV": 7.5}, "plasmonic_quality_−ε1/ε2_at_633_nm": 0.01, "colour_CIELAB": {"L*": 81, "a*": 0, "b*": 2, "C*": 2}, "sunlight_absorbed_by_an_opaque_piece_percent": 40, "daylight_through_a_10_nm_film_percent": 16, "width_of_hyperbolic_range_eV": 0.0, "absorption_of_a_small_sphere_in_water_um2_per_um3": {"400 to 700 nm": 12, "700 to 1350 nm": 3.6}, "mean_interband_ε2_from_800_to_2500_nm": 38}, "ground_state": {"method": "r²SCAN", "program": "dft", "energy_above_hull_meV_per_atom": 49, "magnetic_order": "ferromagnetic"}, "notes_on_the_results": {"notes": ["The free electrons' plasma energy is 3.70 eV (3.8 along a, 3.5 along b and 3.8 along c). The mean ε₁ first rises through zero at 0.63 eV, but with an ε₂ of 51 that is too damped to count as a plasmon. The lowest zero that is sharp, or has little loss, is the plasmon at 18.08 eV.", "The mean ε₂ of the transitions between bands is already over 1 at 0.3 eV, the lowest energy that is looked at, so no onset is given. A clear window, in which it stays under 1 just above the plasmon, is looked for only where the plasmon lies under 5 eV.", "At 633 nm, by axis, ε is 1.6 + 28i along a, −1.9 + 30i along b and −1.0 + 32i along c. Depending on the polarisation, it reflects 58% along a, 61% along b and 61% along c, a contrast of 3 points.", "The absorption of a small sphere of it in water has no strong, clear peak between 0.5 and 5 eV, but rises to 68 μm² per μm³ by 5 eV. The sphere's plasmon needs ε₁ near −3.5 and a small ε₂.", "From 1.85 eV to 2.33 eV, ε₁ is negative for one polarisation and positive for another, and that is the widest of several such stretches. But to count as hyperbolic it has to be larger in size than ε₂ in both, and no such range is 0.05 eV wide. Within that stretch it comes nearest at 1.95 eV, where ε is 1.7 + 28i along a, −1.8 + 30i along b and −0.88 + 32i along c."]}, "run_times": {"this_property": ["r²SCAN single point with independent-particle optics (6 atoms, 10×10×10 k-mesh, 121 bands, k·p interpolation between the k-points, spin-polarised): 4.0 min on 4 vCPUs (AMD EPYC)."]}}